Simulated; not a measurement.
{"formula": "Ti2Ag", "space_group": "I4/mmm", "property": "relaxed structure and ground state", "method": {"name": "PBE+D3", "program": "dft", "in_general": "The crystal is relaxed with density functional theory in a plane-wave PAW code, using PBE+D3, with spin. That is PBE, a GGA functional, with the D3(BJ) correction for dispersion forces. DFT starts from a learned potential's guess (PET-MAD or PET-OMat) where that lies near the starting structure, and from the starting structure too where the guess goes far. A few collinear magnetic orders are tried wherever a moment survives, and the relaxation keeps the starting symmetry unless such an order lowers it. All this is at 0 K, for perfectly ordered crystals, without zero-point energy, spin–orbit coupling or a Hubbard U."}, "values": {"volume_Å3_per_atom": 16.51, "density_g_per_cm3": 6.83, "formation_energy_eV_per_atom": -0.063, "band_gap_eV": 0.0, "magnetic_order": "none"}, "structure": {"cell": {"a": 2.887, "c": 11.888}, "sites": [["Ti", "4e", 0, 0, 0.3282], ["Ag", "2a", 0, 0, 0]], "relaxed_in": "PBE+D3", "starting_structure": "a calculated one from the Materials Project", "before_relaxation": {"space_group": "I4/mmm", "cell": {"a": 2.945, "c": 11.824}, "sites": [["Ti", "4e", 0, 0, 0.3285], ["Ag", "2a", 0, 0, 0]]}}, "notes_on_the_results": {"notes": ["Relaxed Ti₂Ag: space group I4/mmm, 3 atoms in the primitive cell, 16.51 Å³ per atom, 6.83 g/cm³", "Neighbours: Ti has 8 Ti (4 at 2.76 and 4 at 2.89 Å) and 4 Ag at 2.89 Å [cuboctahedron]. Ag has 4 Ag at 2.89 Å and 8 Ti at 2.89 Å [cuboctahedron].", "Formation energy: −0.063 eV per atom, from ω-Ti (space group P6/mmm; PBE+D3 puts this form 15 meV per atom lower than hcp Ti) and fcc Ag (space group Fm-3m).", "Magnetism: no moments. No lower state came from starting with parallel spins.", "Band gap (PBE+D3): none, so it is a metal. The density of states at the Fermi level, averaged over about 0.1 eV, is 0.71 per eV per atom."]}, "run_times": {"this_calculation": ["PBE+D3 single point, 4 runs (3 atoms): from 4 s (243 k-points, spin-polarised) to 6 s (576 k-points, spin-polarised, light settings) on 4 vCPUs, summing to 20 s.", "PBE+D3 relaxation, 2 runs (3 atoms, 6 steps): 10 s (800 k-points) and 20 s (4,096 k-points) on 4 vCPUs (Intel Xeon).", "PBE+D3 single point with band energies (3 atoms, 1,125 k-points, bands at 351 k-points): 8 s on 4 vCPUs (Intel Xeon).", "s-dftd3, D3 dispersion energies at several volumes (3 atoms): 1 s on 4 vCPUs (Intel Xeon).", "Together these used 3.9 vCPU-minutes."]}}